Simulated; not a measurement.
{"formula": "Fe3Ga", "space_group": "Pm-3m", "property": "lattice thermal conductivity", "of": {"temperature_K": 600}, "method": {"name": "the phonons' Boltzmann equation with three-phonon, four-phonon and isotope scattering but none by electrons or spins, and wave-like tunnelling between branches, on forces from r²SCAN", "program": "The DFT code, phono3py 4.13 and FourPhonon 1.3, with our own scripts for the force constants", "known_error": "In our test on six metals, against the lattice's part in published calculations that have the electrons' scattering, three came within 15% and three were about 2 to 4 times too high, and four carbides and nitrides that we checked for their high values were 4 to 9 times too high."}, "notes": ["The conductivity is a mean over directions, for the perfect lattice as it is at 0 K, whether or not that survives to this temperature.", "The force constants were fitted to the forces in 72 randomly displaced supercells, without the long-range forces of Born charges, which need a gap.", "The forces are those of its ferromagnetic order at 0 K. Heat that the spins carry is left out, and so is their scattering of phonons.", "In r²SCAN the crystal has no gap, or one of under 0.1 eV. Heat that electrons carry, which is most of a good metal's, is left out, and so is their scattering of phonons. In our test, InAs, InSb and black phosphorus, whose calculated gaps are under 0.1 eV, came within 13% of their measured conductivities. Cu, TiC and θ-TaN came within 15% of the lattice's part in published calculations that have that scattering, but W was 4 times as high. Al was about 2 to 3.5 times as high as published even without it.", "The strongest bonds set the cubic forces' share, which says little of a loosely held atom.", "The carriers' medians are weighted by the heat that each mode carries, and that of the free path needn't be the product of the other two. These medians follow whichever modes still carry the heat, so more scattering can raise them.", "Branches are counted from the lowest at each wavevector.", "The phonons' mesh has 3,375 wavevectors, and a listed mode's share of the heat is that of all its equivalent wavevectors together. The modes nearest Γ also stand for the longer waves that the mesh misses, so their shares, and those of the lowest frequencies, depend on the mesh. The four-phonon rates are sampled at random, so the lifetime and share of a mode that is scattered mostly that way can be far off.", "Tunnelling between branches is in the conductivity, and is left out of the shares of the heat and of the medians. Tunnelling isn't calculated again for any figure in grains, with one isotope or without four-phonon scattering.", "The grains' walls are taken to scatter every phonon.", "The heat capacity and the diffusivity too are the vibrations' alone.", "The supercells' electrons are smeared by 0.2 eV, which weakens any anomaly that comes from the Fermi surface.", "Wavevectors q are in the reciprocal axes of the conventional cell.", "The remaining notes are on the crystal's structure and ground state.", "r²SCAN can give a metal moments that are too large, or that the real one lacks, and can choose the wrong order."], "caution": "The crystal's structure or ground state is in some doubt; see the notes after the results.", "values": {"conductivity_W_per_m_K": 9.5, "isotopically_pure_conductivity_W_per_m_K": 9.6, "conductivity_in_100_nm_grains_W_per_m_K": 8.7, "lattice_thermal_diffusivity_mm2_per_s": 2.8, "isochoric_heat_capacity_MJ_per_m3_K": 3.36, "heat_carriers": {"median_free_path_nm": 5.7, "median_speed_km_per_s": 2.8, "median_lifetime_ps": 1.9, "percent_of_heat_capacity_that_carries_half_the_heat": 11}, "frequency_below_which_heat_is_carried_cm-1": {"50%": 151, "90%": 232}, "percent_of_heat_by_frequency_cm-1": {"0 to 50": 7, "50 to 100": 17, "100 to 150": 25, "150 to 200": 28, "200 to 250": 18, "250 to 300": 5}, "percent_of_heat_by_branch": {"1": 18, "2": 17, "3": 24, "4": 5, "5": 6, "6": 6, "7 to 12": 23}, "modes_that_carry_the_most_heat": [{"branch": 3, "at": "q = (1/15, 1/15, 0)", "equivalent_wavevectors": 12, "frequency_cm-1": 53, "speed_km_per_s": 6.0, "lifetime_ps": 7.9, "percent_of_heat": 1.5}, {"branch": 3, "at": "q = (2/15, 1/15, 0)", "equivalent_wavevectors": 24, "frequency_cm-1": 78, "speed_km_per_s": 5.7, "lifetime_ps": 5.0, "percent_of_heat": 1.4}, {"branch": 3, "at": "q = (1/15, 0, 0)", "equivalent_wavevectors": 6, "frequency_cm-1": 30, "speed_km_per_s": 4.8, "lifetime_ps": 18, "percent_of_heat": 1.3}, {"branch": 3, "at": "q = (1/5, 2/15, 1/15)", "equivalent_wavevectors": 48, "frequency_cm-1": 133, "speed_km_per_s": 5.2, "lifetime_ps": 2.8, "percent_of_heat": 1.2}, {"branch": 2, "at": "q = (1/15, 0, 0)", "equivalent_wavevectors": 6, "frequency_cm-1": 24, "speed_km_per_s": 4.0, "lifetime_ps": 20, "percent_of_heat": 1.0}, {"branch": 1, "at": "q = (1/15, 0, 0)", "equivalent_wavevectors": 6, "frequency_cm-1": 24, "speed_km_per_s": 4.0, "lifetime_ps": 20, "percent_of_heat": 1.0}, {"branch": 3, "at": "q = (4/15, 2/15, 1/15)", "equivalent_wavevectors": 48, "frequency_cm-1": 154, "speed_km_per_s": 4.7, "lifetime_ps": 2.6, "percent_of_heat": 1.0}, {"branch": 2, "at": "q = (1/15, 1/15, 0)", "equivalent_wavevectors": 12, "frequency_cm-1": 34, "speed_km_per_s": 4.0, "lifetime_ps": 11, "percent_of_heat": 0.9}], "heat_capacity_weighted_anharmonic_linewidth_percent_of_frequency": 1.9, "cubic_forces_at_classical_thermal_displacements_percent_of_harmonic": 19, "four_phonon_percent_of_heat_carrying_phonons_scattering": 16, "tunnelling_percent_of_conductivity": 5}, "structure": {"cell": {"a": 3.642}, "sites": [["Fe", "3c", 0, 0.5, 0.5], ["Ga", "1a", 0, 0, 0]], "relaxed_in": "r²SCAN", "starting_structure": "a measured one from the Crystallography Open Database"}, "ground_state": {"method": "r²SCAN", "program": "dft", "energy_above_hull_meV_per_atom": 0, "magnetic_order": "ferromagnetic"}, "notes_on_the_results": {"notes": ["The conductivity would be 24% higher without four-phonon scattering, and 10% lower in the relaxation-time approximation.", "Our own correction for the longest sound waves, which phono3py's mesh samples poorly, gives 3% of the conductivity.", "A separate calculation of its harmonic spectrum, by frozen waves, found no imaginary mode at its own wavevectors.", "The remaining notes are on the crystal's structure and ground state.", "Only estimates put some other structures of this formula higher, so one may still be lower. They rest partly on a stored DFT result in the DFT code's r²SCAN, and partly on a structure that a learned potential relaxed, and DFT didn't."]}, "run_times": {"this_property": ["Drawing of randomly displaced supercells: 1 s on 4 vCPUs (AMD EPYC).", "r²SCAN single point, 76 runs (spin-polarised): from 25 s (16 atoms, 4×4×4 k-mesh) to 6.0 min (32 atoms, 150 k-points) on 16 vCPUs, summing to 2.1 h.", "phono3py and FourPhonon, phonon Boltzmann transport with three-phonon scattering and randomly sampled four-phonon processes, after a fit of force constants to given forces (4 atoms, 3,375 three-phonon q-points): 87 s on 16 vCPUs (Intel Xeon).", "Together these used 35 vCPU-hours."]}}